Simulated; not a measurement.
{"formula": "RbH2SBr", "space_group": "Pmma", "property": "effective masses", "method": {"name": "r²SCAN+rVV10 without spin–orbit coupling or phonons, as the bare bands' conductivity masses, averaged over each edge's carriers at 300 K", "program": "The DFT code and BoltzTraP2 26.3.1", "known_error": "In our tests against HSE06 with spin–orbit coupling, r²SCAN's mean masses were 8% off for the electrons of 12 semiconductors and 13% off for the holes of nine, which were mostly too light."}, "notes": ["The layers lie in the ab plane.", "A carrier's mass is the harmonic mean over directions.", "The distance to the next band is the least at one k-point, among the states within 0.1 eV of the edge.", "The remaining notes are on the crystal's structure and ground state.", "The gap in r²SCAN+rVV10 is typically 20 to 30% too narrow, by our tests."], "caution": "The crystal's structure or ground state is in some doubt; see the notes after the results.", "structure": {"cell": {"a": 9.423, "b": 4.913, "c": 5.766}, "sites": [["Rb", "2a", 0, 0, 0], ["H", "4k", 0.25, 0.2008, 0.3922], ["S", "2e", 0.25, 0, 0.5543], ["Br", "2f", 0.25, 0.5, 0.0406]], "relaxed_in": "r²SCAN+rVV10", "starting_structure": "a calculated one, made by putting other elements into a structure from the Materials Project or the Crystallography Open Database and relaxing it with the learned potential PET-OMat"}, "values": {"electron_mass_mₑ": 0.47, "electron_masses_by_direction_mₑ": {"along a": 0.44, "along c": 0.44, "along b": 0.53}, "electron_mass_within_layers_mₑ": 0.48, "electron_density_of_states_mass_mₑ": 0.46, "effective_density_of_conduction_states_at_300_K_per_cm3": 7.8e+18, "conduction_bottom_at": "Γ", "distance_to_the_next_conduction_band_eV": 0.99, "hole_mass_mₑ": 1.8, "hole_masses_by_direction_mₑ": {"along c": 1.1, "along b": 1.6, "along a": 8.0}, "hole_mass_within_layers_mₑ": 2.6, "hole_density_of_states_mass_mₑ": 3.4, "effective_density_of_valence_states_at_300_K_per_cm3": 1.6e+20, "valence_top_at": "Γ", "distance_to_the_next_valence_band_eV": 0.0}, "ground_state": {"method": "r²SCAN+rVV10", "program": "dft", "energy_above_hull_meV_per_atom": 33, "magnetic_order": "none"}, "notes_on_the_results": {"notes": ["The remaining notes are on the crystal's structure and ground state.", "The crystal's relaxation moved far from the starting structure."]}, "run_times": {"this_property": ["r²SCAN+rVV10 single point with band energies, 3 runs (10 atoms, 36 k-points): from 7 s (bands at 1 k-point) to 22 s (bands at 42 k-points) on 4 vCPUs (Intel Xeon), summing to 38 s.", "r²SCAN+rVV10 single point with band energies, 4 runs (10 atoms, 36 k-points): from 7 s (bands at 231 k-points) to 17 s (bands at 320 k-points) on 16 vCPUs (Intel Xeon), summing to 42 s.", "BoltzTraP2, band interpolation and Boltzmann transport (10 atoms, 7 bands, 542 irreducible k-points): 16 s on 4 vCPUs (AMD EPYC).", "Together these used 15 vCPU-minutes."]}}